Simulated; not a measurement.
{"material": "amorphous SiO₂/largely crystalline HfO₂ with an oxide layer of 50% Tb and 50% Zr", "family": "dipole layers between amorphous silica and largely crystalline hafnia", "design": {"dopant": "Zr", "codopant": "Tb", "share": 50}, "added_cations_1e14_per_cm2": {"Tb": 3.63, "Zr": 3.63}, "method": "Learned potentials made this structure. NEP89 quenched the two films, and PET-MAD relaxed them, and then, with every mass set to 25 u, melted the middle of the stack at 5000 K, held it at 3200 K for 4.5 ps, cooled it to 1400 K in 9 ps and then to 100 K, and relaxed it. r²SCAN in our DFT code at 500 eV (PAW, Γ point, dipole correction) then relaxed it for up to 12 steps, towards 0.12 eV/Å. Atoms tagged 0 stayed where the potentials put them, and those tagged 2 moved as one body. The undoped stacks' and crystalline oxides' values were calculated beforehand in our DFT code, with the same PAW files. A threshold shift is the vacuum step of a blank, which is the same stack with a layer of HfO₂, less this stack's. The learned potential is poor for open 4f shells, so it melted Y in place of Tb, and only the DFT relaxation tells the two apart. There Tb is trivalent, with its 4f electrons held in the core, so their levels are left out of the gap.", "check_against_measurements": "This method missed its check: for six elements, differences between mean shifts were 0.32 V off, where 0.25 was allowed and predicting no change gives 0.44. That supports a large change's direction, and not its size. The other quantities are unchecked. No measured shift was compared for Tb. No measured shift was compared for Zr.", "limits": "There is no silicon channel, gate metal or fixed charge, and the layer was put at the interface by hand. The potentials have no explicit long-range electrostatics. PET-MAD's energies favour large dipoles more than r²SCAN's do, so it probably exaggerates differences between layers. The slab's free faces can set its gap. The melt's height is fixed by an assumed volume for each oxide, which the added thickness mostly repeats.", "note": "This is one small glass. Its step scatters from glass to glass by 0.6 to 1.2 V, depending on the layer, so only the mean of many is a prediction. A state's shares are as our DFT code divides it among the atoms, and another division would give other shares.", "caution": "Some of these results are doubtful; see the notes after them.", "zero_of_the_shifts": "The blank only adds HfO₂ to HfO₂, which should shift nothing, yet its vacuum step lies 0.26 ± 0.05 V from that of the stack with no layer, for an unknown cause. So the zero of these shifts is unsure by about that much, and those from the blank were mostly more negative than the measured ones.", "threshold_shift_of_all_cells_V": {"mean": -0.348, "standard_error": 0.06, "cells": 125, "mean_from_the_stack_with_no_layer": -0.085}, "r2SCAN": {"vacuum_step_hafnia_less_silica_eV": -0.704, "slab_gap_eV": 4.385, "highest_filled_state_shares": {"O": 0.95, "Si": 0.01, "Hf": 0.02, "Zr": 0.01, "Tb": 0.0}, "lowest_empty_state_shares": {"O": 0.42, "Si": 0.01, "Hf": 0.54, "Zr": 0.02, "Tb": 0.01}, "threshold_shift_V": -0.467, "largest_force_left_eV_per_angstrom": 0.102, "dopants": {"Tb": {"effective_coordination_number": 5.05, "oxygen_bond_angstrom": 2.26, "share_of_its_oxygens_on_Si": 0.26, "share_of_its_oxygens_on_Hf": 0.63}, "Zr": {"effective_coordination_number": 4.83, "oxygen_bond_angstrom": 2.061, "share_of_its_oxygens_on_Si": 0.11, "share_of_its_oxygens_on_Hf": 0.61}}, "Si_O_Si_bridges": 45, "oxygens_on_one_Si": 6, "O_O_bonds": 0}, "structure_from_the_learned_potentials": {"cell_angstrom": [10.5, 10.5, 29.0], "elements": "O O O O O Si Si O O O O O O O Si O O Si O O O Si Si Si Si O O Si O O O Si O Si O O O O O O O Si O O O Si O Si O O Si Si O O Si O Si O O Si Si O O O Si O Si O O Si O Si Hf Hf Hf Hf Hf O O O O Hf O O Hf O Hf Hf Hf O O O O Hf O Hf O O O O O O O O O O O O O O O Hf Hf O Hf O Hf O O O Hf O Hf O O O O Hf O Hf O Hf Hf Hf O O O O O O O O O Hf O Zr Tb Zr O O O Tb O Zr O O Tb O O O Tb Zr O O O O", "tags": "1110111100111110000111101000101100000110110110000100000100101100011000012121212121222121221112221112222122112112122122121111221111112122122122111111111111111111111111", "positions_angstrom": [[0.281, 9.027, 11.828], [2.55, 7.388, 10.191], [2.259, 4.764, 9.914], [6.349, 4.383, 5.638], [6.829, 8.93, 9.211], [0.967, 10.374, 11.117], [2.907, 5.938, 10.866], [5.666, 10.242, 11.149], [3.03, 7.819, 5.991], [0.044, 4.913, 8.369], [1.464, 1.431, 18.251], [6.964, 4.026, 13.993], [8.076, 9.414, 11.537], [4.527, 5.659, 10.855], [7.213, 2.532, 13.314], [4.617, 9.996, 6.159], [5.6, 1.878, 5.645], [1.66, 4.864, 8.425], [2.139, 3.711, 7.393], [2.286, 5.954, 12.324], [6.261, 7.567, 11.405], [4.879, 1.053, 11.677], [2.464, 8.725, 9.298], [7.954, 4.515, 5.903], [6.033, 6.146, 10.607], [3.749, 8.804, 8.34], [10.024, 2.492, 7.324], [2.183, 3.877, 5.772], [4.486, 1.89, 10.286], [4.959, 3.397, 7.718], [3.688, 0.44, 12.556], [7.738, 3.605, 10.642], [3.728, 3.622, 5.342], [8.817, 10.15, 6.039], [9.662, 0.844, 5.307], [1.021, 2.878, 5.177], [1.15, 9.013, 8.337], [6.631, 3.007, 9.661], [6.364, 6.374, 9.053], [2.187, 6.271, 7.83], [7.167, 5.084, 11.167], [2.314, 0.418, 13.456], [5.723, 0.973, 8.117], [9.53, 8.303, 9.695], [2.356, 9.922, 10.403], [6.803, 7.678, 8.19], [1.872, 5.429, 5.363], [10.202, 9.527, 8.821], [5.679, 7.827, 7.021], [1.849, 9.394, 13.989], [5.149, 3.364, 6.09], [10.038, 2.383, 5.696], [9.385, 9.998, 7.54], [8.171, 4.303, 7.518], [5.798, 0.552, 6.535], [5.794, 1.904, 12.746], [9.48, 3.697, 8.266], [8.848, 3.365, 5.156], [7.849, 3.165, 16.451], [4.233, 8.568, 6.825], [6.663, 9.064, 10.823], [9.111, 3.458, 9.806], [7.244, 10.468, 6.155], [8.555, 5.945, 5.386], [9.135, 7.288, 6.105], [3.849, 4.857, 18.262], [5.366, 2.33, 8.943], [8.223, 7.359, 7.464], [0.26, 7.228, 6.283], [1.817, 6.752, 6.319], [8.934, 8.699, 5.304], [9.341, 8.429, 11.312], [0.995, 1.367, 23.407], [5.234, 4.88, 19.73], [3.589, 3.117, 22.322], [10.494, 8.375, 19.685], [8.838, 6.617, 22.299], [6.351, 3.148, 19.969], [2.473, 4.865, 22.027], [3.823, 3.102, 20.167], [7.718, 4.868, 22.015], [2.594, 3.166, 18.544], [4.96, 3.121, 23.796], [7.402, 10.111, 23.832], [6.254, 1.365, 23.419], [9.181, 8.192, 18.145], [3.59, 6.618, 22.32], [6.254, 4.411, 15.962], [8.836, 10.116, 22.298], [2.147, 3.114, 23.844], [8.073, 1.605, 14.293], [4.017, 8.437, 18.302], [0.623, 7.2, 15.541], [6.255, 4.866, 23.416], [10.204, 3.116, 23.774], [0.999, 4.864, 23.409], [1.192, 0.894, 12.32], [3.887, 6.612, 20.14], [6.644, 1.414, 18.143], [5.0, 1.373, 21.837], [5.0, 8.367, 21.836], [7.403, 6.617, 23.83], [2.145, 6.617, 23.836], [3.941, 1.437, 18.165], [7.719, 8.366, 22.012], [10.247, 1.37, 21.818], [9.236, 4.862, 18.174], [9.11, 6.582, 20.136], [10.247, 8.371, 21.819], [1.38, 8.482, 18.052], [1.342, 4.952, 17.886], [6.256, 8.364, 23.414], [7.933, 6.564, 18.33], [7.403, 3.118, 23.832], [0.999, 8.368, 23.407], [6.572, 4.834, 18.011], [3.588, 10.12, 22.319], [4.959, 10.12, 23.791], [9.231, 1.523, 18.018], [2.144, 10.117, 23.84], [2.625, 10.189, 18.605], [1.163, 6.656, 19.82], [5.312, 1.329, 19.703], [6.467, 6.564, 19.858], [10.206, 6.618, 23.774], [4.959, 6.618, 23.796], [9.115, 3.077, 20.145], [5.351, 8.292, 19.767], [1.115, 10.113, 19.986], [2.69, 6.633, 18.3], [5.936, 6.361, 15.246], [0.051, 4.951, 19.712], [8.836, 3.118, 22.299], [10.493, 1.38, 19.692], [2.471, 1.369, 22.024], [10.247, 4.865, 21.821], [6.381, 10.011, 19.815], [2.474, 8.37, 22.026], [4.997, 4.871, 21.836], [4.839, 3.177, 15.955], [10.203, 10.122, 23.773], [7.718, 1.366, 22.021], [10.084, 10.396, 15.976], [7.811, 3.074, 18.51], [6.546, 8.078, 17.807], [5.032, 7.919, 16.297], [0.8, 7.06, 13.324], [1.121, 9.147, 15.973], [10.43, 0.243, 9.911], [9.216, 7.146, 12.261], [1.151, 3.234, 19.934], [7.883, 10.054, 18.226], [8.081, 2.797, 11.971], [10.247, 5.315, 16.121], [2.535, 1.414, 14.654], [8.352, 6.068, 16.14], [7.923, 6.045, 13.822], [9.134, 10.162, 20.071], [0.092, 3.337, 15.82], [3.243, 7.001, 16.405], [4.294, 1.065, 15.865], [9.38, 1.851, 15.855], [3.896, 10.191, 20.21], [9.942, 5.424, 14.108], [2.757, 10.081, 16.589], [5.345, 9.659, 15.56]]}, "structure_after_r2SCAN": {"cell_angstrom": [10.5, 10.5, 29.0], "elements": "O O O O O Si Si O O O O O O O Si O O Si O O O Si Si Si Si O O Si O O O Si O Si O O O O O O O Si O O O Si O Si O O Si Si O O Si O Si O O Si Si O O O Si O Si O O Si O Si Hf Hf Hf Hf Hf O O O O Hf O O Hf O Hf Hf Hf O O O O Hf O Hf O O O O O O O O O O O O O O O Hf Hf O Hf O Hf O O O Hf O Hf O O O O Hf O Hf O Hf Hf Hf O O O O O O O O O Hf O Zr Tb Zr O O O Tb O Zr O O Tb O O O Tb Zr O O O O", "tags": "1110111100111110000111101000101100000110110110000100000100101100011000012121212121222121221112221112222122112112122122121111221111112122122122111111111111111111111111", "positions_angstrom": [[0.273, 9.087, 11.797], [2.551, 7.391, 10.196], [2.278, 4.765, 9.903], [6.349, 4.383, 5.638], [6.821, 8.941, 9.196], [0.969, 10.42, 11.077], [2.919, 5.935, 10.867], [5.654, 10.268, 11.14], [3.03, 7.819, 5.991], [0.044, 4.913, 8.369], [1.505, 1.607, 18.132], [6.941, 4.106, 13.923], [8.073, 9.473, 11.5], [4.541, 5.671, 10.851], [7.19, 2.596, 13.296], [4.617, 9.996, 6.159], [5.6, 1.878, 5.645], [1.66, 4.864, 8.425], [2.139, 3.711, 7.393], [2.31, 5.938, 12.323], [6.27, 7.591, 11.386], [4.873, 1.089, 11.662], [2.463, 8.726, 9.299], [7.954, 4.515, 5.903], [6.043, 6.159, 10.601], [3.749, 8.804, 8.34], [10.024, 2.492, 7.324], [2.183, 3.877, 5.772], [4.478, 1.918, 10.27], [4.959, 3.397, 7.718], [3.677, 0.486, 12.533], [7.745, 3.613, 10.626], [3.728, 3.622, 5.342], [8.817, 10.15, 6.039], [9.662, 0.844, 5.307], [1.021, 2.878, 5.177], [1.15, 9.013, 8.337], [6.643, 3.004, 9.645], [6.359, 6.378, 9.044], [2.187, 6.271, 7.83], [7.184, 5.099, 11.133], [2.281, 0.527, 13.397], [5.723, 0.973, 8.117], [9.522, 8.311, 9.683], [2.361, 9.942, 10.384], [6.803, 7.678, 8.19], [1.872, 5.429, 5.363], [10.202, 9.527, 8.821], [5.679, 7.827, 7.021], [1.827, 9.516, 13.927], [5.149, 3.364, 6.09], [10.038, 2.383, 5.696], [9.385, 9.998, 7.54], [8.171, 4.303, 7.518], [5.798, 0.552, 6.535], [5.772, 1.953, 12.735], [9.48, 3.697, 8.266], [8.848, 3.365, 5.156], [7.915, 3.368, 16.348], [4.233, 8.568, 6.825], [6.656, 9.096, 10.809], [9.12, 3.44, 9.801], [7.244, 10.468, 6.155], [8.555, 5.945, 5.386], [9.135, 7.288, 6.105], [3.892, 5.047, 18.141], [5.37, 2.336, 8.938], [8.223, 7.359, 7.464], [0.26, 7.228, 6.283], [1.817, 6.752, 6.319], [8.934, 8.699, 5.304], [9.336, 8.484, 11.293], [1.06, 1.549, 23.284], [5.283, 5.061, 19.613], [3.654, 3.299, 22.199], [10.534, 8.552, 19.571], [8.902, 6.799, 22.176], [6.408, 3.332, 19.868], [2.538, 5.047, 21.903], [3.879, 3.272, 20.024], [7.783, 5.05, 21.891], [2.65, 3.338, 18.405], [5.025, 3.303, 23.672], [7.467, 10.293, 23.709], [6.319, 1.547, 23.295], [9.234, 8.35, 18.026], [3.655, 6.8, 22.196], [6.246, 4.535, 15.893], [8.9, 10.298, 22.175], [2.211, 3.296, 23.72], [8.029, 1.67, 14.292], [4.065, 8.612, 18.173], [0.616, 7.293, 15.476], [6.32, 5.048, 23.292], [10.269, 3.298, 23.651], [1.064, 5.046, 23.286], [1.183, 0.985, 12.235], [3.94, 6.799, 20.016], [6.684, 1.61, 18.024], [5.064, 1.555, 21.714], [5.065, 8.549, 21.712], [7.468, 6.799, 23.707], [2.21, 6.799, 23.712], [3.982, 1.586, 18.035], [7.784, 8.548, 21.888], [10.312, 1.552, 21.694], [9.274, 5.029, 18.068], [9.164, 6.757, 20.014], [10.312, 8.553, 21.696], [1.42, 8.648, 17.962], [1.372, 5.139, 17.757], [6.321, 8.546, 23.291], [7.972, 6.746, 18.204], [7.468, 3.3, 23.709], [1.063, 8.55, 23.283], [6.607, 5.001, 17.91], [3.653, 10.302, 22.195], [5.024, 10.302, 23.667], [9.272, 1.704, 17.912], [2.209, 10.299, 23.716], [2.671, 10.365, 18.486], [1.217, 6.832, 19.71], [5.36, 1.51, 19.576], [6.517, 6.745, 19.742], [10.27, 6.8, 23.65], [5.024, 6.8, 23.672], [9.181, 3.262, 20.027], [5.398, 8.472, 19.646], [1.171, 10.293, 19.87], [2.721, 6.806, 18.188], [5.937, 6.471, 15.171], [0.102, 5.128, 19.601], [8.901, 3.3, 22.176], [10.552, 1.56, 19.574], [2.536, 1.551, 21.901], [10.312, 5.047, 21.698], [6.431, 10.189, 19.684], [2.539, 8.552, 21.902], [5.062, 5.053, 21.713], [4.811, 3.338, 15.915], [10.268, 10.304, 23.649], [7.783, 1.548, 21.897], [10.12, 10.527, 15.927], [7.861, 3.255, 18.413], [6.587, 8.252, 17.676], [5.053, 8.078, 16.183], [0.807, 7.092, 13.269], [1.13, 9.238, 15.903], [10.429, 0.27, 9.871], [9.21, 7.201, 12.225], [1.218, 3.42, 19.8], [7.928, 10.223, 18.088], [8.074, 2.805, 11.955], [10.265, 5.407, 16.064], [2.491, 1.572, 14.551], [8.377, 6.253, 16.054], [7.911, 6.161, 13.799], [9.188, 10.338, 19.936], [0.162, 3.443, 15.766], [3.239, 7.213, 16.282], [4.291, 1.208, 15.721], [9.425, 1.981, 15.782], [3.951, 10.365, 20.084], [9.944, 5.486, 14.051], [2.764, 10.234, 16.469], [5.358, 9.791, 15.394]]}, "notes_on_the_results": {"known_limit": "Where our DFT code holds a lanthanide's 4f shell in the core, it uses pslibrary's PAW files with an added f projector. That projector was set by agreement with VASP, so a repeat in VASP isn't wholly independent. "}, "run_times": ["melt and quench of 2 cells with the learned potential PET-MAD, 64 runs (166 atoms): 2,493 to 5,575 s each on 4 vCPUs (AMD EPYC, Intel Xeon).", "r²SCAN relaxation in our DFT code, 127 runs (166 atoms): 112 to 939 s each on 16 vCPUs (AMD EPYC, Intel Xeon).", "HSE06 single point in our DFT code, 4 runs (166 atoms): 434 to 899 s each on 16 vCPUs (AMD EPYC, Intel Xeon)."]}